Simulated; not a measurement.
{"formula": "Fr2CoMnS4", "space_group": "Fddd", "property": "electric field gradients and quadrupole couplings", "method": {"name": "r²SCAN+rVV10", "program": "dft", "known_error": "In our tests on 74 crystals, none a known magnet or with a U, 83 quadrupole couplings lay typically 10% from the measured ones, but small ones can be far off, and in four salts with nearly degenerate d orbitals Fe's Mössbauer splittings were mostly 1.6 to 3 times too large."}, "notes": ["The gradients are for atoms at rest. Vzz is the tensor's principal value of largest size. A coupling is the size of eQVzz/h, for the isotope's tabulated quadrupole moment Q (Stone, IAEA, INDC(NDS)-0833, 2021).", "We haven't compared a gradient at Fr with measurement, so the known error doesn't cover it.", "The gradients are those of the magnetic state, whose order, uneven filling of the orbitals or slight distortion can give a site a gradient or an asymmetry that the structure's symmetry forbids. Where it makes a site's atoms differ, the largest is given. An NQR line leaves out the hyperfine field of that order, which would split it.", "The values leave out spin–orbit coupling.", "The remaining notes are on the crystal's structure and ground state.", "Nearly all the compounds of Fr from which the hull is built are copies of like elements' compounds, so a missing competing phase is likelier than usual.", "r²SCAN's large moments can open a gap in a chalcogenide or pnictide of Fe, Co or Ni that is really a metal, as FeSe is, though a real gap may also be over twice as wide.", "r²SCAN+rVV10 can choose the wrong magnetic order, or give one to a crystal that really has none."], "structure": {"origin_choice": 2, "cell": {"a": 5.395, "b": 14.219, "c": 24.546}, "sites": [["Fr", "16g", 0.125, 0.125, 0.448], ["Co", "8a", 0.125, 0.125, 0.125], ["Mn", "8b", 0.125, 0.125, 0.625], ["S", "32h", 0.1292, 0.2869, 0.9254]], "relaxed_in": "r²SCAN+rVV10", "starting_structure": "a guess, made by putting other elements into another crystal's structure, with its cell estimated from like compounds, by learned potentials and a fit to DFT's volumes"}, "values": {"sites": {"Fr": {"Vzz_1e21_V_per_m2": -8.22, "asymmetry": 0.61}, "Co": {"Vzz_1e21_V_per_m2": -4.23, "asymmetry": 0.17, "Vzz_axis": "along a", "isotope": "59Co", "quadrupole_coupling_size_MHz": 43.0, "highest_NQR_line_MHz": 9.19}, "Mn": {"Vzz_1e21_V_per_m2": -1.07, "asymmetry": 0.34, "isotope": "55Mn", "quadrupole_coupling_size_MHz": 8.54, "highest_NQR_line_MHz": 2.51}, "S": {"Vzz_1e21_V_per_m2": -5.2, "asymmetry": 0.65, "isotope": "33S", "quadrupole_coupling_size_MHz": 8.73, "highest_NQR_line_MHz": 4.66}}}, "ground_state": {"method": "r²SCAN+rVV10", "program": "dft", "energy_above_hull_meV_per_atom": 0, "magnetic_order": "ferrimagnetic"}, "notes_on_the_results": {"notes": ["By Löwdin's projections, Co's d orbitals hold 7.46 electrons, and dxy + dx²−y² − (dxz + dyz)/2 − dz² is −0.09, with z along the axis of Vzz. These counts move charge from anions to cations, so they compare only between sites with like neighbours, and to about 0.03 electron. A positive imbalance makes Vzz more positive, but uneven p orbitals, which aren't counted, often outweigh it."]}, "run_times": {"this_property": ["r²SCAN+rVV10 single point with electric field gradients (16 atoms, 80 k-points, spin-polarised): 78 s on 16 vCPUs (Intel Xeon).", "r²SCAN+rVV10 single point (16 atoms, 80 k-points, spin-polarised): 92 s on 16 vCPUs (Intel Xeon).", "Together these used 45 vCPU-minutes."]}}